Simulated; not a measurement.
{"formula": "Ba2CrSe4", "space_group": "Pnma", "property": "magnetic ground state among collinear orders", "method": {"name": "r²SCAN+rVV10", "program": "dft", "known_error": "On insulators without a U in our tests, it told rightly whether a magnet has a net moment or is an antiferromagnet in 124 of 135, missed measured ordered moments by 0.4 μB on average, and gave an order to 9 of 22 that really have none. Its competing phases and elements may have used any of our builds. Put on one zero, their energies agreed within 0.13 meV per atom in nine of ten, but about one magnetic run in fifty ended in another state."}, "notes": ["The moments are spins alone, and a site's is that within a sphere whose radius is about 0.4 of its atom's shortest bond.", "A label such as Se1 counts that element's sites, in the structure's order.", "Without a U, the gap in r²SCAN+rVV10 of a compound with moments on an open d shell can be several times too narrow."], "caution": "Some of these results are doubtful; see the notes after them.", "structure": {"cell": {"a": 9.486, "b": 6.935, "c": 12.463}, "sites": [["Ba", "4c", 0.0327, 0.25, 0.1637], ["Ba", "4c", 0.3613, 0.25, 0.8985], ["Cr", "4c", 0.2657, 0.25, 0.5696], ["Se", "4c", 0.0051, 0.25, 0.8932], ["Se", "4c", 0.2017, 0.25, 0.3921], ["Se", "8d", 0.1582, 0.512, 0.6417]], "relaxed_in": "r²SCAN+rVV10", "starting_structure": "a calculated one from the Alexandria database"}, "values": {"magnetic_order": "ferromagnetic", "kind_of_order_is_decided_in_this_method": true, "net_moment_μB_per_formula_unit": 2.0, "magnetisation_T": 0.11, "site_moments_μB": {"Cr": 1.96, "Se1": -0.03, "Se2": -0.04, "Se3": -0.05}, "list_of_orders": [{"order": "parallel spins", "energy_meV_per_magnetic_atom": 0}, {"order": "spins opposed in all of the Cr–Cr pairs at 5.90 Å and half at 6.54 Å", "energy_meV_per_magnetic_atom": 2.9}, {"order": "spins opposed in 1/4 of the Cr–Cr pairs at 5.90 Å and 1/4 at 6.54 Å", "energy_meV_per_magnetic_atom": 3.4}, {"order": "spins opposed in half of the Cr–Cr pairs at 5.90 Å and none at 6.54 Å", "energy_meV_per_magnetic_atom": 4.7}]}, "ground_state": {"method": "r²SCAN+rVV10", "program": "dft", "energy_above_hull_meV_per_atom": 69}, "notes_on_the_results": {"notes": ["By their coarse meshes of k-points, the list's energies can be several meV off.", "This is the lowest state found from 17 collinear starts. The list's distances and energies, per Cr, are from rougher runs with fewer k-points, on the structure relaxed from parallel spins. With the full k-points, and relaxed only where that promised a gain, the best other state of short period (spins opposed in none of the pairs at 5.90 Å and all at 6.54 Å) lies 5.6 meV per Cr higher. An order that turns over less often, as with two layers up and two down, or unevenly, as with one spin in four, lies closer to parallel spins, at +2.8 meV per Cr with the full k-points, but isn't counted as the best other state. At least one more order whose period is longer than the shortest in its direction lies closer too, and isn't counted either. The list leaves out further states, from +5.6 up."]}}